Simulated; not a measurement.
{"formula": "Mg5Ga", "space_group": "Amm2", "property": "optical response and colour of a metal", "method": {"name": "r²SCAN", "program": "dft", "known_error": "In our tests on 21 metals, its reflectance near 633 nm missed the measured one by 4 percentage points in the median, but by 19 to 28 in copper, TiN and AuAl₂, and in an earlier test by 38 in VN."}, "notes": ["The spectrum is that of independent particles, without local fields or spin–orbit coupling. The free electrons' damping isn't calculated, but taken as 0.1 eV. The transitions between bands are smeared by 0.1 eV, and their lifetimes, which would smooth peaks and dips, are left out.", "A reflectance is a flat surface's at normal incidence, and the colour is that of its mirror reflection in daylight. They and ε are means over polarisations. The film is free-standing and has that mean ε, and the sunlight is AM1.5G. The sphere is far smaller than the wavelength, and a value for a range is a mean over photon energy.", "The lowest plasmon is taken as the first energy at which ε₁ rises through zero with an ε₂ under 2, or under 5 if that zero is sharp. The strongest peak of energy loss can lie far higher. Over 8 eV ε₁ often grazes zero, so the plasmon can be many eV wide, and another zero could have counted. Its energy hasn't been tested against measurement."], "structure": {"cell": {"a": 5.022, "b": 3.177, "c": 15.904}, "sites": [["Mg", "2a", 0, 0, 0], ["Mg", "2a", 0, 0, 0.3283], ["Mg", "2a", 0, 0, 0.6611], ["Mg", "2b", 0.5, 0, 0.2098], ["Mg", "2b", 0.5, 0, 0.8888], ["Ga", "2b", 0.5, 0, 0.5505]], "relaxed_in": "r²SCAN", "starting_structure": "a calculated one from the Alexandria database"}, "values": {"unscreened_plasma_energy_of_free_electrons_eV": 6.55, "least_unscreened_plasma_energy_over_polarisations_eV": 6.11, "polarisation_of_plasmon_and_onset": "along a", "lowest_plasmon_eV": 11.62, "interband_onset_eV": null, "reflectance_percent": {"450 nm": 88, "550 nm": 88, "633 nm": 87, "650 nm": 87}, "permittivity_at_633_nm": {"ε1": -35, "ε2": 16}, "interband_ε2": {"0.5 eV": 101, "0.75 eV": 115, "1 eV": 102, "1.25 eV": 57, "1.5 eV": 33, "2 eV": 15, "3 eV": 3.9, "5 eV": 0.76}, "plasmonic_quality_−ε1/ε2_at_633_nm": 2.2, "colour_CIELAB": {"L*": 95, "a*": 0, "b*": 0, "C*": 0}, "sunlight_absorbed_by_an_opaque_piece_percent": 13, "daylight_through_a_10_nm_film_percent": 18, "width_of_hyperbolic_range_eV": 0.0, "absorption_of_a_small_sphere_in_water_um2_per_um3": {"400 to 700 nm": 5.0, "700 to 1350 nm": 1.3}, "mean_interband_ε2_from_800_to_2500_nm": 83}, "ground_state": {"method": "r²SCAN", "program": "dft", "energy_above_hull_meV_per_atom": 53, "magnetic_order": "none"}, "notes_on_the_results": {"notes": ["The free electrons' plasma energy is 6.55 eV (7.0 along a, 6.5 along b and 6.1 along c). The plasmon is given for light polarised along a, where the crystal conducts best. With the transitions between bands, the lowest plasmon lies at 11.62 eV, where that polarisation's ε₁ rises through zero and ε₂, with the free electrons' part, is 0.07.", "Up to 8 eV, the mean ε₂ of the transitions between bands has a local peak of 125 at 0.8 eV. For light polarised along a, the ε₂ of the transitions between bands is already over 1 at 0.3 eV, the lowest energy that is looked at, so no onset is given. But it falls under 1 higher up. Counting only energies below 5 eV, it stays there longest from 4.59 eV, and that stretch lasts up to 19 eV, as far as is looked. A clear window, in which it stays under 1 just above the plasmon, is looked for only where the plasmon lies under 5 eV.", "The absorption of a small sphere of it in water has no strong, clear peak between 0.5 and 5 eV, but rises to 186 μm² per μm³ by 5 eV. The sphere's plasmon needs ε₁ near −3.5 and a small ε₂."]}, "run_times": {"this_property": ["r²SCAN single point with independent-particle optics (6 atoms, 450 k-points, 225-point k-mesh for the optics, 72 bands, k·p interpolation between the k-points): 50 s on 4 vCPUs (AMD EPYC)."]}}